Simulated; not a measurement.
{"formula": "MgAs2", "space_group": "I4_122", "property": "point defect", "of": {"defect": "P on As's site"}, "method": {"name": "r²SCAN supercell at one k-point, searched from several starting structures in PBEsol, corrected for its size, and set against HSE06's band edges", "program": "VASP 6.6.1, with our DFT code for the band edges and the permittivity, and pydefect 0.10.1 for the correction"}, "notes": ["Charges from +2 to −2 were calculated, in a supercell of 48 atoms whose images lie 11.2 Å apart. There, at one mean-value k-point, away from Γ, VASP relaxed 16 defect structures with PBEsol, and then, with r²SCAN, the best at each charge that the defect held. A relaxation stops, often at its first step in the second functional, once it is predicted to gain under 4 meV more in the first or 8 meV in the second, and that gain is counted. One that runs out of steps may have up to 50 meV left. The size correction (after Kumagai and Oba) uses a static permittivity of 12.4 to 14.0 by axis.", "An electron that might trap itself beside it wasn't sought. Only the nearest neighbours are listed, so longer bonds may be left out.", "The remaining notes are on the crystal's structure and ground state.", "The gap in r²SCAN is typically 20 to 30% too narrow, by our tests."], "caution": "Some of these results are doubtful; see the notes after them.", "structure": {"cell": {"a": 7.945, "c": 4.602}, "sites": [["Mg", "4a", 0, 0, 0], ["As", "8f", 0.4432, 0.25, 0.125]], "relaxed_in": "r²SCAN", "starting_structure": "a calculated one from the Alexandria database"}, "values": {"host_band_gap_eV": 1.49, "stable_charges": [0], "transition_levels": [], "formation_energy_with_fermi_level_at_valence_band_top_eV": {"0": 0.12}, "formation_energy_with_fermi_level_in_mid_gap_eV": 0.12, "growth_for_these_energies": {"favours_the_defect": "most", "chemical_potentials_from_elements_at_0_K_eV": {"P": -0.18, "As": -0.06}, "in_equilibrium_with": ["the phases into which the crystal would decompose, in its place", "solid MgAs₄ from the Materials Project", "solid MgP₄ from the Materials Project"]}}, "ground_state": {"method": "r²SCAN", "program": "our DFT code", "energy_above_hull_meV_per_atom": 46, "magnetic_order": "none"}, "notes_on_the_results": {"notes": ["Aligned by the mean electrostatic potential, HSE06's valence-band top lies 0.24 eV below r²SCAN's, and its conduction-band bottom 0.08 eV above r²SCAN's, whose gap is 1.17 eV with the supercell's settings. Unless it is said below, a deep level stays put while those edges move, so its depth changes by that edge's shift.", "The defect is neutral at every Fermi level, with no level in the gap.", "At a charge of 0, it has 2 As at 2.34 Å and 2 Mg at 2.60 Å, where As had 2 As at 2.46 Å and 2 Mg at 2.67 Å.", "These energies put the crystal 46 meV per atom above its competing phases of other formulas, so it is taken as level with them, which narrows the chemical potentials' range or fixes them.", "With the Fermi level at the valence-band top, the formation energy is 4.55 eV at a charge of −2. By these runs that charge is never stable, and in a larger cell the defect may not keep it.", "The remaining notes are on the crystal's structure and ground state.", "Only estimates put some other structures of this formula higher, so one may still be lower. They rest on stored DFT results in our DFT code's r²SCAN+rVV10, shifted by a fit to the scale of our DFT code's r²SCAN. Only the shift depends on structures that a learned potential relaxed."], "on_the_method": {"known_error": "This sort of defect wasn't checked systematically, but donors' levels deeper than 0.1 eV were 0.4 eV from measured ones on average, and anion vacancies' 0.6 eV; formation energies were 0.5 eV off for Schottky and Frenkel pairs, nearly all in halides, and a like calculation of neutral oxygen vacancies was 0.8 eV off."}}, "run_times": {"this_property": ["Our DFT code, r²SCAN single point (6 atoms, 81 k-points): 4 s on 4 vCPUs (AMD EPYC 9R45).", "Our DFT code, HSE06 single point with band energies (6 atoms, 6×6×6 k-mesh, bands at 2 k-points): 69 s on 16 vCPUs (Intel Xeon).", "Our DFT code, r²SCAN single point with band energies (6 atoms, 192 k-points, bands at 4 k-points): 9 s on 4 vCPUs (Intel Xeon 6975P-C).", "Our DFT code, r²SCAN DFPT Γ-point phonons, permittivity and Born charges with their ground state (6 atoms, 160 k-points, 640-point k-mesh for the density and further k-points of its own for the field's response): 35 s on 16 vCPUs (AMD EPYC).", "pydefect, finite-size charge corrections, 14 runs: 2 to 3 s each on 4 vCPUs (AMD EPYC), summing to 30 s.", "Its runs, timed or not, include those on the perfect crystal, and any on an element, but not those behind its hull of competing phases."]}}